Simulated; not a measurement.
{"formula": "Fe3SnC", "space_group": "Pm-3m", "property": "magnetic ground state among collinear orders", "method": {"name": "r²SCAN", "program": "dft", "known_error": "On metals of V to Ni other than oxides and halides in our tests, it told rightly whether a magnet has a net moment or is an antiferromagnet in 82 of 96, made strong magnets' net moments 14% too large on average, and gave moments to 13 of 22 that have no magnetic order."}, "notes": ["The moments are spins alone, and a site's is that within a sphere whose radius is about 0.4 of its atom's shortest bond.", "The values with spin–orbit coupling rest on a further run, with no atom moved and the spins started along c. All the others leave it out.", "r²SCAN puts the magnetic metals Cr, Fe and Co too low in energy beside many of their compounds, so one that has been made can seem unstable, most of all where that element is among its competing phases. r²SCAN puts grey tin, the reference for Sn, about 0.1 eV per atom too far below white tin, the metal (against the real difference in Mehl et al., arXiv:2010.07168). So a metal's formation energy can be about 0.1 eV too high for each Sn atom, as our fit to measured intermetallics also finds, with a wide scatter. That changes its energy above the hull only where elemental Sn is a competing phase.", "r²SCAN can give a metal moments that are too large, or that the real one lacks, and can choose the wrong order."], "caution": "Some of these results are doubtful; see the notes after them.", "structure": {"cell": {"a": 3.929}, "sites": [["Fe", "3c", 0, 0.5, 0.5], ["Sn", "1a", 0, 0, 0], ["C", "1b", 0.5, 0.5, 0.5]], "relaxed_in": "r²SCAN", "starting_structure": "a calculated one from the Materials Project"}, "values": {"magnetic_order": "antiferromagnetic", "kind_of_order_is_decided_in_this_method": true, "net_moment_μB_per_formula_unit": 0.0, "site_moments_μB": {"Fe": [2.2, -2.2]}, "with_spin_orbit": {"sizes_of_spin_moments_μB": {"Fe": 2.2}}, "without_it_on_the_same_k_points": {"sizes_of_spin_moments_μB": {"Fe": 2.2}}, "list_of_orders": [{"order": "the ground state's order (spins opposed in half of the Fe–Fe pairs at 2.76 Å and all of the bridged Fe–Fe pairs at 3.90 Å)", "energy_meV_per_magnetic_atom": -45}, {"order": "parallel spins", "energy_meV_per_magnetic_atom": 0}, {"order": "spins opposed in 2/3 of the Fe–Fe pairs at 2.76 Å and none of the bridged Fe–Fe pairs at 3.90 Å", "energy_meV_per_magnetic_atom": 14.9}]}, "ground_state": {"method": "r²SCAN", "program": "dft", "energy_above_hull_meV_per_atom": 171}, "notes_on_the_results": {"notes": ["By their coarse meshes of k-points, the list's energies can be several meV off.", "Spins are opposed in half of the Fe–Fe pairs at 2.78 Å and in all at 3.93 Å. The spins form alternating (111) layers, 2.3 Å apart.", "This is the lowest state found from 11 collinear starts. The list's distances and energies, per Fe, are from rougher runs with fewer k-points, on the structure relaxed from parallel spins. With the two compared states relaxed and with the full k-points, this state lies 63 meV per Fe below parallel spins. The list leaves out further states, from +27 up.", "In its magnetic order, a distortion strains the crystal by up to 2.8%, which is averaged out in the structure that is given."]}}